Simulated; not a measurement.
{"material": "amorphous Ge₉Se₅₄Te₃₇", "family": "selector and phase-change alloys", "design": {"base": "Se", "second": "Te", "second_percent": 37, "third": "Ge", "third_percent": 9, "fourth": null, "fourth_percent": 0}, "nominal_atomic_percent": {"Ge": 9.0, "Se": 54.0, "Te": 37.0}, "method": "One cell of this glass, which learned potentials quenched from the melt and DFT then relaxed. One cell's values scatter about the glass's. The melts were cooled under a load, which was chosen to bring six trial glasses near their measured densities. So fast a quench leaves more disorder than a real glass has, and the composition may really crystallise or unmix. VASP then calculated the cells in r²SCAN+rVV10 at one k-point, without spin. A cell counts as relaxed if no force is over 0.15 eV/Å. A learned potential proposes how the ions follow a strain or a field, and directions in which it slides are pinned. That can leave one cell's modulus a fifth too high. The moduli are Voigt's averages, an upper bound. Neighbours are counted within 0.4 Å of the sum of their covalent radii but not across four-membered rings, and their means are over the atoms. The mean bond length averages each kind of bond's median. The formation energy is from the elements' crystals and molecules, whose runs had their own cutoff and k-meshes, with no correction. The electrons' responses are plain r²SCAN's. The spectrum is of independent electrons on a finer mesh, with the empty bands raised by HSE06's shift. Tauc's line is fitted where α is 100,000 to 400,000 per cm. The index is at 1550 nm, from that spectrum alone. The index leaves out the defects' absorption, below the Tauc gap or under 0.25 eV in r²SCAN. A nearly gapless cell's index can be a fifth from the others'.", "check_against_measurements": {"summary": "Against measurements on chalcogenide films and glasses, this method's mean error, and its root-mean-square error in a change, were: density 3% low and 4% (32 cases, and 1 with no value); Young's modulus 14% low and 20% (32 cases); index 7% high and 11% (18 cases); dielectric constant κ 4% high and 24% (8 cases, and 2 with no value); Tauc gap 22% low and 29% (27 cases). Over amorphous materials of all sorts, they were 1% high and 2% for 50 bond lengths, and 1% high and 13% for 53 coordination numbers. Between like materials the Tauc gap did no better than predicting no change. There were too few cases to judge dielectric constant κ. No formation energy or thermal conductivity was compared.", "properties": {"density": {"bar": "met", "least_change_taken_as_resolved": "10%"}, "Young's modulus": {"bar": "missed, with an error in a change of 20%, against a bar of 13% and 44% for predicting no change", "least_change_taken_as_resolved": "22%"}, "refractive index": {"bar": "missed, with an error in a change of 11%, against a bar of 3.5% and 22% for predicting no change", "least_change_taken_as_resolved": "13%"}, "mean bond length": {"bar": "missed, with an error in a change of 2.7% among films, against a bar of 2% and 22% for predicting no change", "least_change_taken_as_resolved": "4%"}, "mean coordination number": {"bar": "missed, with an error in a change of 13% (15% among films), against a bar of 10% and 69% for predicting no change", "least_change_taken_as_resolved": "17%"}}, "failed": {"Tauc gap, between like materials": "an error in a change of 29%, against a bar of 9% and 24% for predicting no change"}}, "atoms_in_the_cell": {"Ge": 9, "Se": 54, "Te": 37}, "density_g_per_cm3": 4.85, "youngs_modulus_gpa": 14.718, "mean_coordination": 2.2, "mean_bond_length_angstrom": 2.518, "formation_energy_ev_per_atom": 0.017, "static_dielectric_constant": 15.221, "refractive_index": 3.319, "tauc_gap_ev": 0.953, "bulk_modulus_gpa": 12.197, "shear_modulus_gpa": 5.666, "electronic_dielectric_constant": 10.041, "hse06_gap_between_levels_at_gamma_ev": 1.071, "failures": [], "structure_from_the_learned_potential": {"cubic_cell_side_angstrom": 14.873, "positions_angstrom": {"Ge": [[1.662, 9.87, 9.021], [8.937, 13.667, 1.022], [4.587, 13.728, 4.985], [11.743, 12.236, 14.238], [0.549, 9.488, 6.14], [14.618, 10.406, 1.253], [7.139, 5.735, 1.172], [12.374, 10.307, 4.015], [6.21, 10.633, 5.103]], "Se": [[10.525, 10.015, 8.976], [14.058, 8.193, 2.01], [5.535, 13.35, 7.151], [11.8, 8.761, 2.267], [1.2, 5.4, 3.85], [13.809, 2.736, 11.896], [3.979, 10.215, 9.348], [2.059, 10.667, 0.78], [2.137, 1.627, 2.275], [12.958, 5.046, 6.998], [2.539, 0.875, 13.406], [2.345, 8.74, 14.337], [1.338, 7.886, 7.72], [2.312, 14.304, 5.411], [14.152, 13.806, 11.164], [1.849, 9.67, 4.159], [12.626, 14.465, 14.503], [3.287, 2.225, 8.214], [10.556, 11.594, 4.848], [11.669, 11.612, 10.335], [13.16, 8.885, 5.783], [8.924, 14.68, 3.166], [7.791, 9.423, 3.764], [9.155, 0.414, 6.825], [9.67, 0.043, 14.021], [4.889, 9.2, 6.496], [4.519, 14.644, 13.106], [6.791, 8.075, 9.927], [5.517, 7.443, 0.617], [5.578, 0.637, 3.75], [14.041, 11.774, 3.12], [1.105, 2.95, 10.952], [9.507, 4.111, 3.342], [5.992, 3.766, 1.89], [3.301, 4.607, 3.047], [0.508, 9.996, 11.071], [7.482, 12.08, 6.437], [10.324, 11.979, 12.316], [9.448, 9.414, 5.422], [10.307, 11.724, 1.181], [10.503, 1.146, 10.716], [8.376, 5.413, 14.045], [13.452, 10.613, 14.038], [10.115, 13.692, 8.321], [6.746, 13.141, 0.234], [6.799, 5.818, 10.469], [0.828, 11.471, 7.46], [4.775, 11.804, 3.619], [6.073, 3.427, 5.67], [4.16, 0.416, 1.903], [5.461, 3.107, 14.518], [11.048, 6.49, 10.75], [8.708, 6.282, 2.914], [0.591, 14.723, 2.375]], "Te": [[11.534, 3.346, 8.332], [11.042, 3.217, 1.501], [11.911, 7.862, 8.793], [3.735, 8.015, 4.528], [4.895, 14.254, 10.583], [8.08, 9.101, 14.299], [13.897, 0.036, 8.867], [11.532, 5.922, 14.547], [14.351, 1.924, 5.07], [3.543, 3.36, 5.881], [11.41, 14.353, 3.695], [2.822, 14.543, 7.894], [1.396, 12.389, 11.372], [6.533, 11.919, 11.152], [0.227, 3.66, 7.268], [3.681, 5.574, 9.849], [8.902, 2.66, 14.319], [3.015, 6.805, 1.246], [6.123, 10.689, 0.573], [3.117, 3.636, 13.707], [12.451, 13.043, 7.476], [7.87, 0.559, 10.464], [11.309, 1.495, 5.869], [14.319, 5.482, 14.872], [0.852, 5.264, 9.852], [14.287, 2.765, 14.415], [14.236, 3.851, 2.994], [8.407, 9.324, 11.525], [0.253, 13.863, 14.844], [8.737, 6.195, 6.883], [6.072, 5.901, 6.411], [4.366, 10.405, 11.919], [6.981, 2.727, 11.804], [10.71, 3.217, 12.185], [8.769, 4.553, 9.103], [11.97, 7.989, 12.686], [3.785, 6.228, 12.487]]}}, "structure_relaxed_by_dft": {"cubic_cell_side_angstrom": 14.889, "positions_angstrom": {"Ge": [[1.467, 9.652, 9.202], [9.082, 13.584, 0.955], [4.61, 13.564, 5.163], [11.861, 12.189, 14.189], [0.586, 9.503, 6.226], [14.816, 10.5, 1.386], [6.95, 5.772, 1.339], [12.461, 10.359, 3.97], [6.38, 10.63, 5.044]], "Se": [[10.436, 10.237, 8.907], [14.245, 8.277, 2.072], [5.507, 13.079, 7.309], [11.964, 8.781, 2.21], [1.122, 5.448, 3.943], [13.832, 2.706, 11.891], [3.732, 9.162, 9.727], [2.231, 10.756, 0.866], [2.498, 1.495, 2.238], [12.472, 5.128, 6.979], [2.21, 0.802, 13.54], [2.305, 8.732, 14.544], [1.131, 7.765, 7.759], [2.323, 14.186, 5.477], [14.18, 13.96, 11.087], [1.998, 9.824, 4.36], [12.427, 14.513, 14.38], [3.253, 1.984, 8.301], [10.594, 11.54, 4.835], [11.56, 11.849, 10.251], [13.231, 8.915, 5.71], [8.803, 14.543, 3.095], [7.916, 9.565, 3.558], [8.942, 0.66, 6.711], [10.047, 0.082, 14.135], [5.183, 9.189, 6.515], [4.341, 14.689, 13.373], [7.023, 7.975, 9.801], [5.316, 7.415, 0.684], [5.707, 0.51, 4.105], [14.084, 11.932, 3.153], [0.975, 2.489, 10.688], [9.419, 4.198, 3.401], [5.962, 3.706, 2.023], [3.248, 4.659, 3.285], [0.276, 10.023, 11.222], [7.573, 12.122, 6.408], [10.356, 11.895, 12.329], [9.542, 9.393, 5.256], [10.465, 11.677, 1.157], [10.461, 1.338, 10.784], [8.169, 5.537, 14.15], [13.733, 10.759, 14.117], [10.018, 13.981, 8.26], [7.021, 13.101, 14.729], [7.315, 5.765, 10.534], [0.844, 11.386, 7.693], [4.879, 11.783, 3.613], [5.962, 3.287, 5.647], [4.544, 0.268, 2.093], [5.43, 2.929, 14.727], [11.163, 6.726, 10.643], [8.598, 6.384, 2.984], [0.858, 14.759, 2.206]], "Te": [[11.355, 3.414, 8.706], [10.93, 3.446, 1.502], [11.938, 8.148, 8.696], [3.806, 8.062, 4.67], [4.705, 14.424, 10.821], [8.129, 9.071, 14.117], [13.902, 0.275, 8.828], [11.671, 6.156, 14.486], [14.344, 1.904, 4.885], [3.444, 3.148, 5.985], [11.319, 14.57, 3.622], [2.733, 14.321, 7.977], [1.308, 12.368, 11.315], [6.178, 12.048, 11.059], [14.516, 3.618, 7.079], [3.812, 5.186, 9.833], [8.843, 3.007, 14.285], [2.846, 6.903, 1.492], [6.257, 10.725, 0.411], [3.321, 4.007, 13.848], [12.337, 13.435, 7.375], [7.882, 0.609, 10.643], [10.93, 1.668, 5.563], [14.407, 5.555, 14.806], [1.099, 4.964, 9.961], [14.361, 2.826, 14.401], [14.282, 3.896, 2.883], [8.502, 9.418, 11.373], [0.721, 13.906, 14.546], [8.715, 5.972, 6.666], [5.994, 5.786, 6.389], [4.289, 10.277, 11.944], [6.883, 2.87, 11.722], [10.726, 3.492, 12.225], [8.531, 4.16, 8.774], [12.043, 8.161, 12.606], [4.264, 6.15, 12.399]]}}, "run_times": ["melt and quench on a learned NEP in LAMMPS, and an anneal on PET-MAD-S 1.6, 6 runs (100 atoms): 1,211 to 1,573 s each on 4 vCPUs (AMD EPYC).", "r²SCAN+rVV10 relaxation in VASP, 6 runs (100 atoms): 981 to 2,690 s each on 16 vCPUs (AMD EPYC, Intel Xeon).", "r²SCAN response to a field in VASP, 2 runs (100 atoms): 2,216 to 6,080 s each on 16 vCPUs (AMD EPYC).", "r²SCAN+rVV10 force constants in VASP, 2 runs (100 atoms): 659 to 1,029 s each on 16 vCPUs (AMD EPYC).", "r²SCAN+rVV10 elastic constants in VASP, 6 runs (100 atoms): 1,220 to 2,190 s each on 16 vCPUs (AMD EPYC).", "HSE06 levels in VASP, 4 runs (100 atoms): 257 to 390 s each on 16 vCPUs (AMD EPYC).", "r²SCAN optical spectrum in VASP, 4 runs (100 atoms): 965 to 1,209 s each on 16 vCPUs (AMD EPYC).", "r²SCAN response to a field in VASP, with no result, 2 runs: 114 to 139 s each on 16 vCPUs (AMD EPYC)."]}